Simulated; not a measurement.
{"fragment": "SiH2Br", "formula": "SiH2Br", "face": "tetragonal MoSi₂(112)", "about": "Part of a network of reactions for the thermal atomic layer deposition of MoSi2 on itself. The slab was cut from the crystal at rev-vdW-DF2's lattice (a = 3.215, c = 7.867 Å), and is 8.3 Å thick, with its lowest 57% of atoms held and Si outermost. In rev-vdW-DF2 it had the lowest surface energy of 19 endings of 9 low-index faces that aren't polar, each in its smallest cell, at chemical potentials midway between those of the film's equilibria with its two neighbouring solids. In rev-vdW-DF2's tests of this slab with Cl, CO and an adatom, a finer k-mesh than the energies' moved an energy of adsorption by up to 0.02 eV (1.8%), a wider cell (where the site was the same) by 0.03 eV (2.3%), and more held layers by 0.09 eV (7.4%), where the percentages are of those energies' mean size. Its outer atoms shift off their symmetric places, in patterns that lie within 0.02 eV a cell of one another. The film is taken to be this form of the crystal, though it may grow in another, or be amorphous.", "method": "Plane-wave PAW DFT. rev-vdW-DF2 made the structures and vibrations, from starts that learned potentials proposed, and r²SCAN+rVV10, optB88-vdW and RPBE are single points on those structures. optB88-vdW is close kin to rev-vdW-DF2, so their agreement shows little, and RPBE has no dispersion, so it binds large fragments too weakly. A star marks what is adsorbed. Each fragment is alone in its cell on a clean face, where a film that grows is crowded and rough. Energies are electronic, with no zero-point energy unless they say so. The slab is Mo24Si60, with its lowest 48 atoms held, in a cell of 1.24 nm² by 25 Å, with a dipole correction. Its k-mesh is 2×2 shifted for structures and 3×3 for energies, which are extrapolated from a Gaussian smearing of 0.2 eV. Each energy had a search for lower electronic states. rev-vdW-DF2's also tested for a magnet, and the other methods have spin only where it found one. Free molecules and solids were relaxed in rev-vdW-DF2 too, in cells and meshes of their own, and each method has one cutoff for them and the slab. Atoms count as bonded within 1.22 times the sum of their covalent radii plus 0.1 Å, and hollows of different stacking aren't told apart. Wavenumbers are with the slab held still, so by the reduced mass the stretch of a bond to one of its atoms is too low, by up to about half where that atom is much the lighter.", "search": "The learned potential PET-MAD relaxed 40 starts, which were made by docking it at random sites. It then tried 16 changes to the lowest. Another learned potential relaxed 96 more starts. DFT relaxed 6 of the proposed structures.", "known_errors": ["Against 9 binding energies of H, O and small molecules on Ru, Rh and Ir, derived from measurements, the mean absolute error was 0.33 eV (29% of the mean size) in rev-vdW-DF2, 0.49 (43%) in r²SCAN+rVV10, 0.33 (29%) in optB88-vdW and 0.29 (25%) in RPBE. In rev-vdW-DF2, all of them were too strong. RPBE's error is mostly that of NH₃ and two alkanes, which it binds too weakly or not at all. In rev-vdW-DF2, 7 differences between them of over 0.2 eV (0.61 on average) were 25% off, and 100% had the right sign. So rev-vdW-DF2 missed our pass mark (0.2 eV and 25%, with differences under 50% off and 85% right in sign). Trends between faces are barely tested. No measured case had a halogen, a precursor or a large ligand, or was on Mo or a compound.", "A random 75 early fragments were searched again, about three times as hard and from another seed. In rev-vdW-DF2 that found a state over 0.1 eV lower (3% of a mean formation energy) in 6 of them, by at most 0.8 eV. The larger ones among them had had about 50 to 65 starts on PET-MAD, where later ones have 112."], "first_starts_that_became_something_else_on_PET-MAD": {"SiH2* + Br*": 11, "SiHBr* + H*": 3}, "formation_energy_eV": {"reaction": "SiH4(g) + HBr(g) → SiH2Br* + 1.5 H2(g)", "rev-vdW-DF2": -1.7, "r²SCAN+rVV10": -1.81, "optB88-vdW": -1.77, "RPBE": -1.17, "range": "0.64 eV, 40% of their mean size (0.11 eV without RPBE)", "signs": "agree"}, "in_rev-vdW-DF2": {"bonded": "Si to 1 Si", "bonds_to_the_slab_Å": {"Si1–Si(s)": [2.35]}, "own_bonds_Å": {"Si1–H2": 1.49, "Si1–H3": 1.5, "Si1–Br4": 2.26}, "bader_charge_e": -0.09, "bader_charges_e": {"Si1": 1.85, "H2": -0.63, "H3": -0.64, "Br4": -0.68}, "work_function_eV": {"clean": 4.58, "with_it": 4.74}, "largest_move_of_a_slab_atom_Å": 0.12, "wavenumbers_cm-1": "14 27 57 74 281 386 433 620 725 891 2125 2146", "structure_Å": "Si1 0.00 0.00 2.45; H2 -0.93 -0.93 3.16; H3 1.38 -0.13 3.02; Br4 -0.70 2.10 2.93; Si(s) 0.02 -0.21 0.11"}, "doubts": ["Some of these results are doubtful; see the notes after them."], "notes_on_the_results": {"doubts": ["In DFT 1 of its 6 starts didn't stay whole, and the lowest of those became SiH2* + Br*, so this minimum may be a high and short-lived one, whose energy is no guide to how strongly the face binds it."]}, "run_times": ["a search for a fragment's poses with the learned potential PET-MAD (88 atoms): 211 s on 16 vCPUs (AMD EPYC).", "relaxations with a learned potential, and not DFT (88 atoms): 18 s on one shared H100.", "rev-vdW-DF2 relaxation of a slab, 7 runs (84 to 88 atoms): 23 to 215 s each on 16 vCPUs (AMD EPYC).", "rev-vdW-DF2 single point on a slab, with a search for lower electronic states, 3 runs (84 to 88 atoms): 16 to 301 s each on 16 vCPUs (AMD EPYC).", "r²SCAN+rVV10 single point on a slab, with a search for lower electronic states, 2 runs (84 to 88 atoms): 92 to 138 s each on 16 vCPUs (AMD EPYC).", "optB88-vdW single point on a slab, with a search for lower electronic states, 2 runs (84 to 88 atoms): 29 to 46 s each on 16 vCPUs (AMD EPYC).", "RPBE single point on a slab, with a search for lower electronic states, 2 runs (84 to 88 atoms): 40 to 41 s each on 16 vCPUs (AMD EPYC).", "rev-vdW-DF2 force constants of an adsorbate by finite differences in the DFT code (88 atoms): 279 s on 16 vCPUs (AMD EPYC)."]}